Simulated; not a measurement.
{"formula": "Nb4Ru5In", "space_group": "P4/mmm", "property": "electric field gradients and quadrupole couplings", "method": {"name": "r²SCAN", "program": "dft", "known_error": "In our tests on 74 crystals, none a known magnet or with a U, 83 quadrupole couplings lay typically 10% from the measured ones, but small ones can be far off, and in four salts with nearly degenerate d orbitals Fe's Mössbauer splittings were mostly 1.6 to 3 times too large."}, "notes": ["The gradients are for atoms at rest. Vzz is the tensor's principal value of largest size. A coupling is the size of eQVzz/h, for the isotope's tabulated quadrupole moment Q (Stone, IAEA, INDC(NDS)-0833, 2021). A site's number counts its element's sites in the structure's order.", "Spin–orbit coupling is left out, which can move the gradients at and beside In. In our tests it moved some heavy elements' by next to nothing, and Bi's in Bi₂Se₃ by over half.", "The gradients are those of the magnetic state, whose order, uneven filling of the orbitals or slight distortion can give a site a gradient or an asymmetry that the structure's symmetry forbids. Where it makes a site's atoms differ, the largest is given. An NQR line leaves out the hyperfine field of that order, which would split it."], "caution": "Some of these results are doubtful; see the notes after them.", "structure": {"cell": {"a": 3.193, "c": 15.657}, "sites": [["Nb", "2g", 0, 0, 0.0991], ["Nb", "2g", 0, 0, 0.2985], ["Ru", "1c", 0.5, 0.5, 0], ["Ru", "2h", 0.5, 0.5, 0.1972], ["Ru", "2h", 0.5, 0.5, 0.3905], ["In", "1b", 0, 0, 0.5]], "relaxed_in": "r²SCAN", "starting_structure": "a calculated one from the Alexandria database"}, "values": {"sites": {"Nb1": {"Vzz_1e21_V_per_m2": null}, "Nb2": {"Vzz_1e21_V_per_m2": 2.35, "asymmetry": 0.0, "isotope": "93Nb", "quadrupole_coupling_size_MHz": 18.2, "highest_NQR_line_MHz": 3.03}, "Ru1": {"Vzz_1e21_V_per_m2": -1.25, "asymmetry": 0.0, "isotope": "101Ru", "quadrupole_coupling_size_MHz": 13.9, "highest_NQR_line_MHz": 4.17}, "Ru2": {"Vzz_1e21_V_per_m2": -3.03, "asymmetry": 0.0, "isotope": "101Ru", "quadrupole_coupling_size_MHz": 33.7, "highest_NQR_line_MHz": 10.1}, "Ru3": {"Vzz_1e21_V_per_m2": -3.02, "asymmetry": 0.0, "isotope": "101Ru", "quadrupole_coupling_size_MHz": 33.6, "highest_NQR_line_MHz": 10.1}, "In": {"Vzz_1e21_V_per_m2": -4.82, "asymmetry": 0.0, "Vzz_axis": "along c (towards a neighbouring Nb)", "isotope": "115In", "quadrupole_coupling_size_MHz": 89.9, "highest_NQR_line_MHz": 15.0}}}, "ground_state": {"method": "r²SCAN", "program": "dft", "energy_above_hull_meV_per_atom": 67, "magnetic_order": "ferromagnetic", "kind_of_order_is_decided_in_this_method": false}, "notes_on_the_results": {"notes": ["In 10²¹ V/m², Vzz comes out as −0.16 (asymmetry 0.00) at Nb1. That isn't given as a value, since it changes much with the k-points.", "By Löwdin's projections, In's p orbital along the axis of Vzz holds 0.82 electrons, and the two across it 0.72 each on average. These counts move charge from anions to cations, so they compare only between sites with like neighbours, and to about 0.03 electron. In our tests an imbalance of under 0.2 electron followed the gradient poorly.", "At Nb2, Ru1, Ru2 and Ru3, a coarser mesh of k-points may change the gradient by up to a quarter, or by 0.04 × 10²¹ V/m² where it is small.", "The remaining notes are on the crystal's structure and ground state.", "The magnetic order is undecided, since the lowest states are too close to rank with confidence. DFT often gives a metal weak moments that the real one lacks, so this one's may not be real.", "The ground state leaves out spin–orbit coupling, which is strong on Ru, and can change or remove the moments, and with them the order and any gap."]}, "run_times": {"this_property": ["r²SCAN single point with electric field gradients, 2 runs (10 atoms, spin-polarised): 28 s (1,176 k-points) and 38 s (2,592 k-points) on 16 vCPUs (AMD EPYC).", "r²SCAN single point (10 atoms, 576 k-points, spin-polarised): 20 s on 16 vCPUs (AMD EPYC).", "Together these used 23 vCPU-minutes."]}}